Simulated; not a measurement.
{"material": "amorphous SiO₂/largely crystalline HfO₂ with an oxide layer of 75% La and 25% Ac", "family": "dipole layers between amorphous silica and largely crystalline hafnia", "design": {"dopant": "Ac", "codopant": "La", "share": 75}, "added_cations_1e14_per_cm2": {"Ac": 1.81, "La": 5.44}, "method": "Learned potentials made this structure. NEP89 quenched the two films, and PET-MAD relaxed them, and then, with every mass set to 25 u, melted the middle of the stack at 5000 K, held it at 3200 K for 4.5 ps, cooled it to 1400 K in 9 ps and then to 100 K, and relaxed it. r²SCAN at 500 eV (PAW, Γ point, dipole correction) then relaxed it for up to 12 steps, towards 0.12 eV/Å. Atoms tagged 0 stayed where the potentials put them, and those tagged 2 moved as one body. The undoped stacks' and crystalline oxides' values were calculated beforehand in the DFT code, with the same PAW files. A threshold shift is the vacuum step of a blank, which is the same stack with a layer of HfO₂, less this stack's.", "check_against_measurements": "This method missed its check: for six elements, differences between mean shifts were 0.32 V off, where 0.25 was allowed and predicting no change gives 0.44. That supports a large change's direction, and not its size. The other quantities are unchecked. No measured shift was compared for Ac.", "limits": "There is no silicon channel, gate metal or fixed charge, and the layer was put at the interface by hand. The potentials have no explicit long-range electrostatics. PET-MAD's energies favour large dipoles more than r²SCAN's do, so it probably exaggerates differences between layers. The slab's free faces can set its gap. The melt's height is fixed by an assumed volume for each oxide, which the added thickness mostly repeats.", "note": "This is one small glass. Its step scatters from glass to glass by 0.6 to 1.2 V, depending on the layer, so only the mean of many is a prediction. A state's shares are as the DFT code divides it among the atoms, and another division would give other shares.", "zero_of_the_shifts": "The blank only adds HfO₂ to HfO₂, which should shift nothing, yet its vacuum step lies 0.26 ± 0.05 V from that of the stack with no layer, for an unknown cause. So the zero of these shifts is unsure by about that much, and those from the blank were mostly more negative than the measured ones.", "threshold_shift_of_all_cells_V": {"mean": -0.598, "standard_error": 0.068, "cells": 128, "mean_from_the_stack_with_no_layer": -0.333}, "r2SCAN": {"vacuum_step_hafnia_less_silica_eV": -0.855, "slab_gap_eV": 4.404, "highest_filled_state_shares": {"O": 0.94, "Si": 0.0, "Hf": 0.04, "Ac": 0.0, "La": 0.01}, "lowest_empty_state_shares": {"O": 0.53, "Si": 0.04, "Hf": 0.29, "Ac": 0.05, "La": 0.09}, "threshold_shift_V": -0.689, "largest_force_left_eV_per_angstrom": 0.079, "dopants": {"Ac": {"effective_coordination_number": 5.28, "oxygen_bond_angstrom": 2.523, "share_of_its_oxygens_on_Si": 0.4, "share_of_its_oxygens_on_Hf": 0.5}, "La": {"effective_coordination_number": 4.66, "oxygen_bond_angstrom": 2.377, "share_of_its_oxygens_on_Si": 0.7, "share_of_its_oxygens_on_Hf": 0.26}}, "Si_O_Si_bridges": 40, "oxygens_on_one_Si": 16, "O_O_bonds": 0}, "structure_from_the_learned_potentials": {"cell_angstrom": [10.5, 10.5, 30.0], "elements": "O Si Si Si O O O Si O O O O O O O Si O O Si Si O O Si O O Si O O Si O Si O Si O Si O O O Si O O O O O Si Si O O O Si O O O O Si O O Si O O O O O Si O Si O Si Si Si O O O O O Hf O Hf O O Hf Hf Hf Hf Hf O O O Hf O O O O Hf O Hf O O O O O O O O O O O O O Hf O Hf Hf O Hf Hf O O O O Hf Hf O O O Hf O O Hf O Hf Hf Hf O O O Hf O O O O Hf O O O O O Ac Ac La La O O La La O O La O O O O O La", "tags": "11101010011010101100010010001110100001111110111101101010100001010011101011112111111121212122222122121222122212212221111121112221112222112212212111111111111111111111", "positions_angstrom": [[4.519, 8.342, 10.402], [6.097, 8.758, 10.508], [3.632, 4.732, 11.652], [6.634, 8.382, 7.616], [9.334, 9.198, 14.118], [3.826, 2.789, 8.931], [7.014, 7.611, 11.243], [9.465, 2.589, 8.384], [0.504, 2.255, 7.92], [8.839, 3.274, 15.491], [3.301, 6.028, 10.778], [0.215, 10.23, 7.877], [6.415, 5.391, 15.714], [9.564, 5.928, 6.196], [4.151, 1.08, 10.801], [0.152, 10.073, 6.242], [9.632, 6.838, 11.061], [6.331, 10.221, 11.352], [8.408, 1.641, 5.947], [4.251, 2.934, 7.391], [5.741, 6.997, 7.618], [5.416, 1.487, 13.038], [5.97, 5.375, 7.539], [7.142, 5.053, 6.475], [7.733, 4.894, 11.162], [5.689, 0.572, 6.209], [8.088, 7.968, 7.073], [10.138, 7.206, 8.507], [1.444, 1.717, 14.091], [2.982, 1.419, 14.578], [6.471, 4.134, 10.474], [8.391, 1.663, 7.582], [3.077, 2.128, 10.206], [6.766, 9.087, 9.058], [2.854, 0.858, 6.255], [1.548, 0.157, 5.582], [4.211, 0.313, 5.539], [1.661, 1.276, 10.023], [10.476, 7.832, 9.989], [2.905, 8.131, 12.484], [5.243, 4.509, 11.498], [1.623, 7.821, 10.209], [6.483, 2.47, 10.737], [4.683, 4.481, 7.092], [4.629, 1.55, 14.541], [3.093, 7.647, 10.989], [1.103, 0.827, 12.821], [9.356, 2.285, 9.944], [3.076, 2.492, 6.33], [6.576, 6.879, 16.394], [10.007, 9.291, 10.477], [6.43, 4.784, 8.974], [2.831, 3.382, 11.201], [9.149, 4.119, 7.987], [9.074, 1.725, 15.028], [2.651, 0.53, 7.865], [6.408, 8.128, 15.392], [9.586, 7.378, 6.973], [9.504, 0.503, 5.548], [8.792, 3.213, 5.548], [6.974, 1.133, 5.358], [8.468, 1.636, 13.508], [6.045, 9.573, 6.703], [5.615, 1.233, 11.441], [5.433, 1.809, 7.246], [8.686, 4.574, 6.493], [5.152, 2.964, 15.102], [1.941, 4.833, 14.121], [8.152, 6.446, 11.678], [1.196, 0.878, 8.499], [0.779, 5.848, 13.775], [10.424, 8.464, 6.076], [8.076, 6.996, 17.111], [6.656, 5.541, 18.973], [1.564, 2.742, 20.686], [8.39, 6.749, 19.174], [10.232, 1.336, 22.827], [3.259, 4.084, 20.445], [4.906, 8.019, 20.961], [8.524, 7.962, 20.907], [5.116, 1.513, 19.416], [10.304, 4.043, 20.441], [10.192, 9.379, 20.492], [6.726, 9.405, 20.556], [6.732, 5.114, 24.215], [1.458, 7.994, 20.976], [4.984, 9.066, 24.58], [5.001, 2.723, 21.035], [4.984, 7.698, 23.109], [10.265, 7.997, 18.923], [3.228, 3.864, 22.629], [6.732, 6.582, 22.821], [10.236, 3.864, 22.632], [10.232, 5.113, 24.218], [3.23, 1.335, 22.824], [8.414, 1.473, 19.394], [4.98, 3.817, 24.58], [1.485, 9.063, 24.581], [2.351, 4.96, 15.691], [10.231, 6.583, 22.825], [4.989, 0.027, 20.846], [1.484, 3.816, 24.592], [1.482, 1.006, 24.642], [8.482, 1.01, 24.641], [8.352, 0.62, 15.953], [8.479, 6.261, 24.639], [6.739, 3.862, 22.632], [4.983, 1.008, 24.634], [3.17, 5.604, 18.866], [4.983, 2.448, 23.108], [6.74, 9.112, 22.626], [1.384, 1.258, 18.709], [1.482, 7.698, 23.106], [1.481, 6.26, 24.639], [8.483, 7.7, 23.107], [1.49, 6.733, 19.408], [8.573, 5.221, 20.559], [4.945, 5.265, 20.757], [6.735, 0.289, 18.96], [3.44, 0.452, 18.877], [10.232, 10.36, 24.212], [3.219, 9.495, 20.508], [1.432, 10.483, 20.48], [6.704, 8.034, 19.124], [3.234, 6.584, 22.825], [6.735, 10.363, 24.211], [10.234, 9.112, 22.625], [8.536, 2.727, 20.996], [6.75, 4.178, 20.512], [6.809, 2.79, 19.04], [1.482, 2.451, 23.116], [8.484, 2.452, 23.113], [3.232, 10.359, 24.211], [8.488, 3.818, 24.59], [8.475, 0.023, 20.843], [10.424, 5.47, 18.73], [3.231, 5.112, 24.216], [6.736, 1.334, 22.821], [4.048, 3.147, 18.781], [4.984, 6.26, 24.642], [8.486, 9.066, 24.582], [4.993, 6.777, 19.34], [3.232, 9.111, 22.624], [9.998, 2.768, 18.83], [9.948, 0.209, 18.803], [1.502, 10.392, 17.28], [5.111, 6.906, 17.239], [3.419, 9.244, 16.549], [9.989, 9.284, 16.585], [0.25, 4.064, 16.775], [7.214, 4.205, 14.007], [1.81, 2.756, 17.47], [1.308, 3.327, 13.918], [9.738, 0.795, 11.534], [7.168, 9.792, 14.163], [5.101, 0.224, 15.311], [1.487, 5.278, 20.775], [4.284, 4.402, 16.824], [0.216, 1.43, 15.192], [1.518, 8.4, 15.488], [8.111, 6.236, 13.254], [3.144, 8.152, 18.939], [3.312, 4.938, 13.218], [0.739, 8.066, 13.338]]}, "structure_after_r2SCAN": {"cell_angstrom": [10.5, 10.5, 30.0], "elements": "O Si Si Si O O O Si O O O O O O O Si O O Si Si O O Si O O Si O O Si O Si O Si O Si O O O Si O O O O O Si Si O O O Si O O O O Si O O Si O O O O O Si O Si O Si Si Si O O O O O Hf O Hf O O Hf Hf Hf Hf Hf O O O Hf O O O O Hf O Hf O O O O O O O O O O O O O Hf O Hf Hf O Hf Hf O O O O Hf Hf O O O Hf O O Hf O Hf Hf Hf O O O Hf O O O O Hf O O O O O Ac Ac La La O O La La O O La O O O O O La", "tags": "11101010011010101100010010001110100001111110111101101010100001010011101011112111111121212122222122121222122212212221111121112221112222112212212111111111111111111111", "positions_angstrom": [[4.564, 8.358, 10.342], [6.126, 8.771, 10.509], [3.728, 4.76, 11.633], [6.634, 8.382, 7.616], [9.464, 9.612, 13.654], [3.826, 2.789, 8.931], [7.054, 7.622, 11.215], [9.465, 2.589, 8.384], [0.504, 2.255, 7.92], [9.048, 3.44, 15.547], [3.414, 6.03, 10.722], [0.215, 10.23, 7.877], [6.644, 5.547, 15.708], [9.564, 5.928, 6.196], [4.178, 1.113, 10.821], [0.152, 10.073, 6.242], [9.685, 6.883, 11.019], [6.349, 10.239, 11.343], [8.408, 1.641, 5.947], [4.251, 2.934, 7.391], [5.741, 6.997, 7.618], [5.542, 1.563, 13.004], [5.97, 5.375, 7.539], [7.142, 5.053, 6.475], [7.794, 4.931, 11.132], [5.689, 0.572, 6.209], [8.088, 7.968, 7.073], [10.138, 7.206, 8.507], [1.617, 1.944, 14.102], [3.146, 1.531, 14.52], [6.539, 4.135, 10.464], [8.391, 1.663, 7.582], [3.089, 2.153, 10.229], [6.766, 9.087, 9.058], [2.854, 0.858, 6.255], [1.548, 0.157, 5.582], [4.211, 0.313, 5.539], [1.687, 1.3, 10.009], [10.552, 7.855, 9.957], [2.972, 8.163, 12.398], [5.328, 4.496, 11.5], [1.7, 7.762, 10.123], [6.531, 2.47, 10.67], [4.683, 4.481, 7.092], [4.774, 1.708, 14.506], [3.16, 7.64, 10.92], [1.284, 1.242, 12.726], [9.353, 2.268, 9.934], [3.076, 2.492, 6.33], [6.848, 7.068, 16.286], [10.202, 9.331, 10.484], [6.43, 4.784, 8.974], [2.884, 3.425, 11.216], [9.149, 4.119, 7.987], [9.241, 1.919, 14.999], [2.651, 0.53, 7.865], [6.62, 8.251, 15.212], [9.586, 7.378, 6.973], [9.504, 0.503, 5.548], [8.792, 3.213, 5.548], [6.974, 1.133, 5.358], [8.607, 1.952, 13.492], [6.045, 9.573, 6.703], [5.661, 1.267, 11.408], [5.433, 1.809, 7.246], [8.686, 4.574, 6.493], [5.272, 3.143, 15.026], [2.11, 5.092, 14.116], [8.218, 6.487, 11.636], [1.196, 0.878, 8.499], [0.907, 5.978, 13.613], [10.424, 8.464, 6.076], [8.349, 7.249, 16.984], [7.018, 5.869, 18.897], [1.941, 3.103, 20.626], [8.742, 7.066, 19.068], [10.617, 1.702, 22.721], [3.618, 4.417, 20.358], [5.281, 8.372, 20.858], [8.893, 8.307, 20.798], [5.494, 1.832, 19.324], [10.678, 4.379, 20.343], [10.567, 9.715, 20.374], [7.106, 9.738, 20.449], [7.117, 5.481, 24.109], [1.826, 8.345, 20.866], [5.368, 9.433, 24.474], [5.388, 3.063, 20.93], [5.368, 8.065, 23.003], [10.615, 8.319, 18.806], [3.612, 4.23, 22.524], [7.117, 6.948, 22.715], [10.62, 4.23, 22.526], [10.616, 5.479, 24.112], [3.615, 1.701, 22.718], [8.795, 1.804, 19.309], [5.364, 4.183, 24.474], [1.869, 9.429, 24.475], [2.527, 5.428, 15.652], [10.616, 6.949, 22.719], [5.368, 0.37, 20.752], [1.869, 4.182, 24.486], [1.866, 1.372, 24.536], [8.867, 1.376, 24.535], [8.509, 0.768, 15.858], [8.863, 6.627, 24.533], [7.124, 4.228, 22.526], [5.368, 1.374, 24.528], [3.513, 5.909, 18.792], [5.367, 2.814, 23.002], [7.124, 9.478, 22.52], [1.794, 1.523, 18.542], [1.866, 8.064, 23.001], [1.866, 6.626, 24.533], [8.867, 8.066, 23.001], [1.845, 7.053, 19.321], [8.944, 5.562, 20.456], [5.305, 5.603, 20.671], [7.123, 0.614, 18.885], [3.798, 0.791, 18.813], [10.617, 10.726, 24.106], [3.593, 9.834, 20.391], [1.794, 10.822, 20.355], [7.068, 8.356, 19.026], [3.618, 6.95, 22.719], [7.119, 10.729, 24.105], [10.619, 9.478, 22.519], [8.92, 3.075, 20.895], [7.115, 4.508, 20.407], [7.189, 3.116, 18.947], [1.866, 2.817, 23.01], [8.869, 2.818, 23.008], [3.616, 10.726, 24.105], [8.872, 4.184, 24.485], [8.868, 0.367, 20.751], [10.791, 5.783, 18.639], [3.616, 5.478, 24.11], [7.12, 1.7, 22.716], [4.391, 3.451, 18.702], [5.368, 6.626, 24.536], [8.87, 9.432, 24.476], [5.35, 7.094, 19.257], [3.616, 9.478, 22.518], [10.382, 3.086, 18.741], [10.313, 0.528, 18.67], [1.888, 10.63, 17.166], [5.409, 7.171, 17.164], [3.69, 9.295, 16.34], [10.296, 9.597, 16.515], [0.482, 4.326, 16.706], [7.384, 4.3, 13.992], [2.172, 3.058, 17.304], [1.508, 3.56, 14.188], [9.864, 0.849, 11.619], [7.299, 10.015, 14.084], [5.296, 0.421, 15.312], [1.842, 5.635, 20.704], [4.444, 4.656, 16.744], [0.375, 1.544, 15.155], [1.614, 8.62, 15.313], [8.229, 6.313, 13.212], [3.515, 8.459, 18.843], [3.459, 5.046, 13.196], [0.797, 8.193, 13.19]]}, "run_times": ["melt and quench of 2 cells with the learned potential PET-MAD, 64 runs (164 atoms): 1,995 to 6,386 s each on 4 vCPUs (AMD EPYC, Intel Xeon).", "r²SCAN relaxation, 128 runs (164 atoms): 280 to 3,078 s each on 16 vCPUs (AMD EPYC, Intel Xeon).", "HSE06 single point, 4 runs (164 atoms): 790 to 1,304 s each on 16 vCPUs (AMD EPYC, Intel Xeon)."]}